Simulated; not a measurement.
{"formula": "LaRh2Ga9", "space_group": "P6/mmm", "property": "plasma frequency and Fermi velocity", "method": {"name": "r²SCAN", "program": "The DFT code and BoltzTraP2 26.3.1", "known_error": "In our tests on 28 metals, its plasma frequencies missed the measured ones by 13% in the median and were mostly too high, most of all in the magnets Fe and FeSn, at 1.7 and 2.6 times the measured."}, "notes": ["BoltzTraP2 interpolated the bands from 247 irreducible k-points. The sums over the Fermi surface are at 300 K, without spin–orbit coupling. The plasma frequency is Drude's, unscreened. All electrons are taken to have one mean free path λ, which isn't calculated. Correlations that make electrons heavier are left out.", "These are the figures of the magnetic order that is given, and can change much with that order."], "caution": "The crystal's structure or ground state is in some doubt; see the notes after the results.", "values": {"plasma_frequency_eV": 2.59, "rms_fermi_velocity_1e5_m_per_s": 3.19, "resistivity_times_mean_free_path_1e-16_ohm_m2": 28.2, "lowest_plasma_frequency_eV": 2.5, "highest_plasma_frequency_eV": 2.76, "resistivity_times_mean_free_path_along_best_axis_1e-16_ohm_m2": 27.3, "resistivity_times_mean_free_path_along_worst_axis_1e-16_ohm_m2": 28.7, "spin_polarisation_of_current_percent": 14}, "structure": {"cell": {"a": 8.089, "c": 3.846}, "sites": [["La", "1a", 0, 0, 0], ["Rh", "2c", "1/3", "2/3", 0], ["Ga", "3f", 0.5, 0, 0], ["Ga", "6m", 0.2014, 0.4028, 0.5]], "relaxed_in": "r²SCAN", "starting_structure": "a calculated one from the Alexandria database"}, "ground_state": {"method": "r²SCAN", "program": "dft", "energy_above_hull_meV_per_atom": 97, "magnetic_order": "ferromagnetic", "kind_of_order_is_decided_in_this_method": false}, "notes_on_the_results": {"notes": ["The plasma frequency is 2.50 eV in the ab plane and 2.76 along c, with a root mean square of 2.59.", "The resistivity times λ is 28.7 × 10⁻¹⁶ Ω m² in the ab plane and 27.3 along c, with a harmonic mean of 28.2.", "The mean plasma frequency is 1.96 eV for the majority spin and 1.70 eV for the minority spin, which add in squares. In these sums the two spins have 0.25 and 0.21 states per eV and atom, with root-mean-square velocities of 3.29 and 3.07 × 10⁵ m/s. With one relaxation time, the current's spin polarisation is 14%, in favour of the majority spin.", "The remaining notes are on the crystal's structure and ground state.", "The magnetic order is undecided, since the lowest states are too close to rank with confidence. DFT often gives a metal weak moments that the real one lacks, so this one's may not be real."]}, "run_times": {"this_property": ["r²SCAN single point with band energies, 5 runs (12 atoms, 468 k-points, spin-polarised): from 26 s (bands at 49 k-points) to 72 s (bands at 320 k-points) on 16 vCPUs (Intel Xeon), summing to 3.9 min.", "BoltzTraP2, band interpolation and Boltzmann transport, 3 runs (12 atoms, 12 bands): from 5 s (247 irreducible k-points) to 7 s (90 irreducible k-points) on 4 vCPUs (AMD EPYC), summing to 19 s.", "Together these used 63 vCPU-minutes."]}}